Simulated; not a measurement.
{"formula": "FeAsSe", "space_group": "P2_1/c", "property": "infrared spectrum", "method": {"name": "r²SCAN, from the harmonic vibrations at Γ and the Born charges", "program": "our DFT code", "known_error": "In our tests of r²SCAN on 200 measured infrared and Raman lines of 41 crystals, half of the frequencies were within 1.6% and nine in ten within 7%, soft ones worst, but no intensity was compared with a measurement."}, "notes": ["By symmetry, the optical modes are 9Ag + 9Bg, seen in Raman spectra alone; and 8Au + 7Bu, seen in infrared spectra alone.", "Only a few kinds of bond are examined in naming a mode's motion, so it may also stretch others.", "The lines are at their harmonic, transverse frequencies. Stability away from Γ wasn't calculated. Intensities are areas, averaged over directions and for a mole of the formula as it's written. A relative one has the largest as 100, and is null where symmetry forbids the line. Brackets give the direction of the field that is absorbed. Only the main shares of the kinetic energy are given."], "structure": {"cell": {"a": 5.897, "b": 5.838, "c": 5.937, "beta": 112.9}, "sites": [["Fe", "4e", 0.2242, 0.0002, 0.2091], ["As", "4e", 0.3571, 0.6362, 0.123], ["Se", "4e", 0.1558, 0.1313, 0.8218]], "relaxed_in": "r²SCAN", "starting_structure": "a calculated one from the Materials Project"}, "values": {"infrared_active_lines": 15, "strongest_line_cm-1": 290, "its_intensity_km_per_mol": 820, "total_intensity_km_per_mol": 2404, "highest_polar_longitudinal_frequency_cm-1": 374, "lines": [{"frequency_cm-1": 124, "symmetry": "Ag", "relative_intensity": null, "raman_active": true, "kinetic_energy": "As 48%, Se 42%"}, {"frequency_cm-1": 124, "symmetry": "Bg", "relative_intensity": null, "raman_active": true, "kinetic_energy": "Se 49%, As 41%"}, {"frequency_cm-1": 158, "symmetry": "Au (∥ b)", "relative_intensity": 0, "raman_active": false, "kinetic_energy": "As 47%, Se 43%"}, {"frequency_cm-1": 161, "symmetry": "Bg", "relative_intensity": null, "raman_active": true, "kinetic_energy": "As 44%, Se 38%, Fe 19%"}, {"frequency_cm-1": 164, "symmetry": "Ag", "relative_intensity": null, "raman_active": true, "kinetic_energy": "As 45%, Se 38%, Fe 17%"}, {"frequency_cm-1": 165, "symmetry": "Au (∥ b)", "relative_intensity": 2, "raman_active": false, "kinetic_energy": "As 59%, Se 31%"}, {"frequency_cm-1": 174, "symmetry": "Ag", "relative_intensity": null, "raman_active": true, "kinetic_energy": "As 55%, Se 45%"}, {"frequency_cm-1": 185, "symmetry": "Bg", "relative_intensity": null, "raman_active": true, "kinetic_energy": "As 70%, Se 28%"}, {"frequency_cm-1": 204, "symmetry": "Bu (⊥ b)", "relative_intensity": 0, "raman_active": false, "kinetic_energy": "As 79%, Se 21%"}, {"frequency_cm-1": 205, "symmetry": "Au (∥ b)", "relative_intensity": 0, "raman_active": false, "kinetic_energy": "Se 45%, As 42%"}, {"frequency_cm-1": 208, "symmetry": "Bu (⊥ b)", "relative_intensity": 13, "raman_active": false, "kinetic_energy": "As 56%, Se 36%"}, {"frequency_cm-1": 209, "symmetry": "Ag", "relative_intensity": null, "raman_active": true, "kinetic_energy": "As 80%"}, {"frequency_cm-1": 213, "symmetry": "Bg", "relative_intensity": null, "raman_active": true, "kinetic_energy": "As 61%, Se 35%"}, {"frequency_cm-1": 215, "symmetry": "Ag", "relative_intensity": null, "raman_active": true, "kinetic_energy": "As 49%, Se 49%"}, {"frequency_cm-1": 230, "symmetry": "Au (∥ b)", "relative_intensity": 5, "raman_active": false, "kinetic_energy": "As 56%, Se 40%"}, {"frequency_cm-1": 232, "symmetry": "Bu (⊥ b)", "relative_intensity": 0, "raman_active": false, "kinetic_energy": "Se 64%, As 34%"}, {"frequency_cm-1": 241, "symmetry": "Bu (⊥ b)", "relative_intensity": 11, "raman_active": false, "kinetic_energy": "Se 49%, As 44%"}, {"frequency_cm-1": 243, "symmetry": "Ag", "relative_intensity": null, "raman_active": true, "kinetic_energy": "Se 79%"}, {"frequency_cm-1": 244, "symmetry": "Au (∥ b)", "relative_intensity": 0, "raman_active": false, "kinetic_energy": "Se 50%, As 45%"}, {"frequency_cm-1": 257, "symmetry": "Bg", "relative_intensity": null, "raman_active": true, "kinetic_energy": "As 48%, Se 40%"}, {"frequency_cm-1": 262, "symmetry": "Au (∥ b)", "relative_intensity": 1, "raman_active": false, "kinetic_energy": "Fe 85%", "motion": "stretches Fe–As and Fe–Se"}, {"frequency_cm-1": 267, "symmetry": "Bg", "relative_intensity": null, "raman_active": true, "kinetic_energy": "Se 50%, As 30%, Fe 21%", "motion": "stretches Fe–As"}, {"frequency_cm-1": 277, "symmetry": "Au (∥ b)", "relative_intensity": 39, "raman_active": false, "kinetic_energy": "Fe 75%, Se 19%", "motion": "stretches Fe–Se and Fe–As"}, {"frequency_cm-1": 279, "symmetry": "Bu (⊥ b)", "relative_intensity": 15, "raman_active": false, "kinetic_energy": "Fe 95%", "motion": "stretches Fe–Se and Fe–As"}, {"frequency_cm-1": 279, "symmetry": "Ag", "relative_intensity": null, "raman_active": true, "kinetic_energy": "Fe 88%", "motion": "stretches Fe–Se and Fe–As"}, {"frequency_cm-1": 290, "symmetry": "Bu (⊥ b)", "relative_intensity": 100, "raman_active": false, "kinetic_energy": "Fe 74%", "motion": "stretches Fe–As and Fe–Se"}, {"frequency_cm-1": 290, "symmetry": "Bg", "relative_intensity": null, "raman_active": true, "kinetic_energy": "Fe 71%, Se 29%", "motion": "stretches Fe–Se"}, {"frequency_cm-1": 298, "symmetry": "Bg", "relative_intensity": null, "raman_active": true, "kinetic_energy": "Fe 81%", "motion": "stretches Fe–Se and Fe–As"}, {"frequency_cm-1": 301, "symmetry": "Ag", "relative_intensity": null, "raman_active": true, "kinetic_energy": "Fe 85%", "motion": "stretches Fe–Se and Fe–As"}, {"frequency_cm-1": 323, "symmetry": "Ag", "relative_intensity": null, "raman_active": true, "kinetic_energy": "Fe 85%", "motion": "stretches Fe–Se and Fe–As"}, {"frequency_cm-1": 324, "symmetry": "Bg", "relative_intensity": null, "raman_active": true, "kinetic_energy": "Fe 82%, Se 17%", "motion": "stretches Fe–Se"}, {"frequency_cm-1": 329, "symmetry": "Bu (⊥ b)", "relative_intensity": 72, "raman_active": false, "kinetic_energy": "Fe 61%, Se 38%", "motion": "stretches Fe–Se"}, {"frequency_cm-1": 346, "symmetry": "Au (∥ b)", "relative_intensity": 32, "raman_active": false, "kinetic_energy": "Fe 70%, Se 29%", "motion": "stretches Fe–Se"}]}, "ground_state": {"method": "r²SCAN", "program": "our DFT code", "energy_above_hull_meV_per_atom": 82, "magnetic_order": "none"}, "repeats": [{"of": "the infrared spectrum", "report": ["Where the record gives no value, any figure that this repeat has for it isn't a value either.", "The force constants were calculated again, by displacements in VASP with r²SCAN, on the first calculation's structure, with no atom relaxed again. The highest mode lies at 347 cm⁻¹. The line at 290 cm⁻¹ moves to 290. The strengths weren't repeated, so the choice of the strongest line is the first calculation's. In r²SCAN the least direct gap is only 0.74 eV, and under 1 eV VASP's response needs more k-points than we give it time for.", "A value that rests on strengths which weren't repeated (here the strength of the strongest infrared line; the strength per volume of all the infrared lines; the share of the strongest infrared line in the strength of all) isn't checked by this."], "run_times": {"this_calculation": ["Our DFT code, r²SCAN DFPT Γ-point phonons with their ground state (12 atoms, 192 k-points): 3.2 min on 16 vCPUs (Intel Xeon)."]}}], "notes_on_the_results": {"notes": ["The Born charges, as means over directions and each element's atoms, are −5.74 for Fe, 3.28 for As and 2.47 for Se. A line's dipole needn't follow from the mean Born charges, since their principal values run from 1.95 to 2.88 for Se.", "The remaining notes are on the crystal's structure and ground state.", "At its size, the gap in r²SCAN is typically 20 to 40% too narrow, by our tests, and can be under half the real one."]}, "run_times": {"this_property": ["Our DFT code, r²SCAN DFPT Γ-point phonons, permittivity and Born charges with their ground state (12 atoms, 192 k-points, further k-points of its own for the field's response): 84 s on 16 vCPUs (AMD EPYC)."]}}